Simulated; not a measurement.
{"series": "A free film of a compound in the phase monoclinic (P2₁/c) with (-111) faces, 5 layers of cations thick, at its crystal's own lattice, with 4 × (HF taken up) on each face of the cell", "what_changes": "the compound", "about": "These values are gathered from the members' own records, and the series may have further members that aren't given here. A pair of members is compared in the methods that have both. The methods disagree on it if two put it in opposite orders, each by more than any stated margin, and it's otherwise too close to tell if one is within that margin. Signs are counted likewise. A percentage is null where the mean size is within the margin. Agreement between methods doesn't show that they're right.", "quantities": [{"quantity": "the mean surface energy of its two faces, against free HF at 0 K, in J/m²", "methods_and_checks": ["Single points, in VASP unless another code is named, on r²SCAN+rVV10 structures that the learned potential PET-MAD searched, at 0 K with static nuclei. One-shot HSE06 is HSE06's energy and levels on r²SCAN+rVV10's orbitals, without self-consistency. It hasn't been checked against measurements. A search with twice the effort, from another seed, found a lower form, by over 0.02 J/m², in 3 of 34 films with an ending or moved ions that keep their phase. The largest gain was 0.09 J/m², or 8% of their mean surface energy. The records give the forms so found, but a film with no such start may have missed as much."], "members": [{"member": "HfO2", "r²SCAN+rVV10": -1.059, "r²SCAN": -1.119, "PBEsol": -1.004, "LDA": -1.328, "one-shot HSE06": -0.922}, {"member": "ZrO2", "r²SCAN+rVV10": -1.092, "r²SCAN": -1.146, "PBEsol": -1.032, "LDA": -1.339, "one-shot HSE06": -0.963}, {"member": "Hf0.5Zr0.5O2", "r²SCAN+rVV10": -1.076, "r²SCAN": -1.134, "PBEsol": -1.019, "LDA": -1.333, "one-shot HSE06": -0.944}], "agreement": {"margin": 0.02, "all methods": {"on_each_member's_sign": {"agree": 3, "disagree": 0}, "on_each_pair's_order": {"agree": 0, "disagree": 0, "too_close_to_tell": 3}}, "r²SCAN against r²SCAN+rVV10": {"on_each_member's_sign": {"agree": 3, "disagree": 0}, "on_each_pair's_order": {"agree": 1, "disagree": 0, "too_close_to_tell": 2}, "mean_difference": -0.0573, "mean_absolute_difference_as_percent_of_the_mean_size": 5.3, "mean_absolute_difference_in_changes_between_members_as_percent_of_their_mean_size": 18.2}, "PBEsol against r²SCAN+rVV10": {"on_each_member's_sign": {"agree": 3, "disagree": 0}, "on_each_pair's_order": {"agree": 1, "disagree": 0, "too_close_to_tell": 2}, "mean_difference": 0.0573, "mean_absolute_difference_as_percent_of_the_mean_size": 5.3, "mean_absolute_difference_in_changes_between_members_as_percent_of_their_mean_size": 15.2}, "LDA against r²SCAN+rVV10": {"on_each_member's_sign": {"agree": 3, "disagree": 0}, "on_each_pair's_order": {"agree": 0, "disagree": 0, "too_close_to_tell": 3}, "mean_difference": -0.258, "mean_absolute_difference_as_percent_of_the_mean_size": 24.0, "mean_absolute_difference_in_changes_between_members_as_percent_of_their_mean_size": 66.7}, "one-shot HSE06 against r²SCAN+rVV10": {"on_each_member's_sign": {"agree": 3, "disagree": 0}, "on_each_pair's_order": {"agree": 1, "disagree": 0, "too_close_to_tell": 2}, "mean_difference": 0.133, "mean_absolute_difference_as_percent_of_the_mean_size": 12.3, "mean_absolute_difference_in_changes_between_members_as_percent_of_their_mean_size": 24.2}}}, {"quantity": "the film's energy over the compound's usual crystal, against free HF at 0 K, in meV per cation", "methods_and_checks": ["Single points, in VASP unless another code is named, on r²SCAN+rVV10 structures that the learned potential PET-MAD searched, at 0 K with static nuclei. One-shot HSE06 is HSE06's energy and levels on r²SCAN+rVV10's orbitals, without self-consistency. It hasn't been checked against measurements. A search with twice the effort, from another seed, found a lower form, by over 0.02 J/m², in 3 of 34 films with an ending or moved ions that keep their phase. The largest gain was 0.09 J/m², or 8% of their mean surface energy. The records give the forms so found, but a film with no such start may have missed as much."], "members": [{"member": "HfO2", "r²SCAN+rVV10": -287.9, "r²SCAN": -304.2, "PBEsol": -273.1, "LDA": -361.1, "one-shot HSE06": -250.7}, {"member": "ZrO2", "r²SCAN+rVV10": -302.5, "r²SCAN": -317.5, "PBEsol": -285.9, "LDA": -371.0, "one-shot HSE06": -266.7}, {"member": "Hf0.5Zr0.5O2", "r²SCAN+rVV10": -295.4, "r²SCAN": -311.3, "PBEsol": -279.7, "LDA": -365.7, "one-shot HSE06": -259.2}], "agreement": {"margin": 3.0, "all methods": {"on_each_member's_sign": {"agree": 3, "disagree": 0}, "on_each_pair's_order": {"agree": 3, "disagree": 0}}, "r²SCAN against r²SCAN+rVV10": {"on_each_member's_sign": {"agree": 3, "disagree": 0}, "on_each_pair's_order": {"agree": 3, "disagree": 0}, "mean_difference": -15.7, "mean_absolute_difference_as_percent_of_the_mean_size": 5.3, "mean_absolute_difference_in_changes_between_members_as_percent_of_their_mean_size": 8.9}, "PBEsol against r²SCAN+rVV10": {"on_each_member's_sign": {"agree": 3, "disagree": 0}, "on_each_pair's_order": {"agree": 3, "disagree": 0}, "mean_difference": 15.7, "mean_absolute_difference_as_percent_of_the_mean_size": 5.3, "mean_absolute_difference_in_changes_between_members_as_percent_of_their_mean_size": 12.3}, "LDA against r²SCAN+rVV10": {"on_each_member's_sign": {"agree": 3, "disagree": 0}, "on_each_pair's_order": {"agree": 3, "disagree": 0}, "mean_difference": -70.7, "mean_absolute_difference_as_percent_of_the_mean_size": 23.9, "mean_absolute_difference_in_changes_between_members_as_percent_of_their_mean_size": 32.2}, "one-shot HSE06 against r²SCAN+rVV10": {"on_each_member's_sign": {"agree": 3, "disagree": 0}, "on_each_pair's_order": {"agree": 3, "disagree": 0}, "mean_difference": 36.4, "mean_absolute_difference_as_percent_of_the_mean_size": 12.3, "mean_absolute_difference_in_changes_between_members_as_percent_of_their_mean_size": 9.6}}}, {"quantity": "the film's gap, in eV", "methods_and_checks": ["Single points, in VASP unless another code is named, on r²SCAN+rVV10 structures that the learned potential PET-MAD searched, at 0 K with static nuclei. One-shot HSE06 is HSE06's energy and levels on r²SCAN+rVV10's orbitals, without self-consistency. The crystals' ionisation energies in HSE06, one-shot or self-consistent, against 9 from photoemission on oxides and GaN: 7% off on average (our mark is 10%), and 3 are too large in size; the changes between them are 71% off (mark 50%), and 24 of 27 go the right way. This missed our marks. A search with twice the effort, from another seed, found a lower form, by over 0.02 J/m², in 3 of 34 films with an ending or moved ions that keep their phase. The largest gain was 0.09 J/m², or 8% of their mean surface energy. The records give the forms so found, but a film with no such start may have missed as much. With hydrogen on the faces, the levels depend on which of several nearly tied arrangements is lowest. In 33 of our first 94 watered films with several forms, those within 0.1 eV of each other differed by over 0.5 eV in the vacuum's step, and by up to 1.9 eV, or 30% of an ionisation energy. One-shot gaps are wider than self-consistent ones by 10% in TiO2, 32% in CeO2, and within 5% of them in our other compounds that had both."], "members": [{"member": "HfO2", "r²SCAN+rVV10": 4.7, "one-shot HSE06": 5.91}, {"member": "ZrO2", "r²SCAN+rVV10": 4.29, "one-shot HSE06": 5.46}, {"member": "Hf0.5Zr0.5O2", "r²SCAN+rVV10": 4.39, "one-shot HSE06": 5.58}], "agreement": {"margin": 0.05, "one-shot HSE06 against r²SCAN+rVV10": {"on_each_member's_sign": {"agree": 3, "disagree": 0}, "on_each_pair's_order": {"agree": 3, "disagree": 0}, "mean_difference": 1.19, "mean_absolute_difference_as_percent_of_the_mean_size": 26.7, "mean_absolute_difference_in_changes_between_members_as_percent_of_their_mean_size": 9.8}}}, {"quantity": "the crystal's ionisation energy through the film's faces, as their mean, in eV", "methods_and_checks": ["Single points, in VASP unless another code is named, on r²SCAN+rVV10 structures that the learned potential PET-MAD searched, at 0 K with static nuclei. One-shot HSE06 is HSE06's energy and levels on r²SCAN+rVV10's orbitals, without self-consistency. The crystals' ionisation energies in HSE06, one-shot or self-consistent, against 9 from photoemission on oxides and GaN: 7% off on average (our mark is 10%), and 3 are too large in size; the changes between them are 71% off (mark 50%), and 24 of 27 go the right way. This missed our marks. A search with twice the effort, from another seed, found a lower form, by over 0.02 J/m², in 3 of 34 films with an ending or moved ions that keep their phase. The largest gain was 0.09 J/m², or 8% of their mean surface energy. The records give the forms so found, but a film with no such start may have missed as much. With hydrogen on the faces, the levels depend on which of several nearly tied arrangements is lowest. In 33 of our first 94 watered films with several forms, those within 0.1 eV of each other differed by over 0.5 eV in the vacuum's step, and by up to 1.9 eV, or 30% of an ionisation energy. One-shot gaps are wider than self-consistent ones by 10% in TiO2, 32% in CeO2, and within 5% of them in our other compounds that had both."], "members": [{"member": "HfO2", "r²SCAN+rVV10": 6.66, "one-shot HSE06": 7.39}, {"member": "ZrO2", "r²SCAN+rVV10": 6.76, "one-shot HSE06": 7.49}, {"member": "Hf0.5Zr0.5O2", "r²SCAN+rVV10": 6.71, "one-shot HSE06": 7.44}], "agreement": {"margin": 0.05, "one-shot HSE06 against r²SCAN+rVV10": {"on_each_member's_sign": {"agree": 3, "disagree": 0}, "on_each_pair's_order": {"agree": 1, "disagree": 0, "too_close_to_tell": 2}, "mean_difference": 0.73, "mean_absolute_difference_as_percent_of_the_mean_size": 10.9, "mean_absolute_difference_in_changes_between_members_as_percent_of_their_mean_size": 0.0}}}, {"quantity": "the energy of the change from the bare film, against free HF at 0 K, in eV for each (HF taken up)", "methods_and_checks": ["Single points, in VASP unless another code is named, on r²SCAN+rVV10 structures that the learned potential PET-MAD searched, at 0 K with static nuclei. One-shot HSE06 is HSE06's energy and levels on r²SCAN+rVV10's orbitals, without self-consistency. It hasn't been checked against measurements. A search with twice the effort, from another seed, found a lower form, by over 0.02 J/m², in 3 of 34 films with an ending or moved ions that keep their phase. The largest gain was 0.09 J/m², or 8% of their mean surface energy. The records give the forms so found, but a film with no such start may have missed as much."], "members": [{"member": "HfO2", "r²SCAN+rVV10": -1.742, "r²SCAN": -1.619, "PBEsol": -1.484, "LDA": -1.852, "one-shot HSE06": -1.395}, {"member": "ZrO2", "r²SCAN+rVV10": -1.7, "r²SCAN": -1.583, "PBEsol": -1.464, "LDA": -1.823, "one-shot HSE06": -1.389}, {"member": "Hf0.5Zr0.5O2", "r²SCAN+rVV10": -1.719, "r²SCAN": -1.599, "PBEsol": -1.472, "LDA": -1.835, "one-shot HSE06": -1.39}], "agreement": {"margin": 0.03, "all methods": {"on_each_member's_sign": {"agree": 3, "disagree": 0}, "on_each_pair's_order": {"agree": 0, "disagree": 0, "too_close_to_tell": 3}}, "r²SCAN against r²SCAN+rVV10": {"on_each_member's_sign": {"agree": 3, "disagree": 0}, "on_each_pair's_order": {"agree": 1, "disagree": 0, "too_close_to_tell": 2}, "mean_difference": 0.12, "mean_absolute_difference_as_percent_of_the_mean_size": 7.0, "mean_absolute_difference_in_changes_between_members_as_percent_of_their_mean_size": null}, "PBEsol against r²SCAN+rVV10": {"on_each_member's_sign": {"agree": 3, "disagree": 0}, "on_each_pair's_order": {"agree": 0, "disagree": 0, "too_close_to_tell": 3}, "mean_difference": 0.247, "mean_absolute_difference_as_percent_of_the_mean_size": 14.4, "mean_absolute_difference_in_changes_between_members_as_percent_of_their_mean_size": null}, "LDA against r²SCAN+rVV10": {"on_each_member's_sign": {"agree": 3, "disagree": 0}, "on_each_pair's_order": {"agree": 0, "disagree": 0, "too_close_to_tell": 3}, "mean_difference": -0.116, "mean_absolute_difference_as_percent_of_the_mean_size": 6.8, "mean_absolute_difference_in_changes_between_members_as_percent_of_their_mean_size": null}, "one-shot HSE06 against r²SCAN+rVV10": {"on_each_member's_sign": {"agree": 3, "disagree": 0}, "on_each_pair's_order": {"agree": 0, "disagree": 0, "too_close_to_tell": 3}, "mean_difference": 0.329, "mean_absolute_difference_as_percent_of_the_mean_size": 19.1, "mean_absolute_difference_in_changes_between_members_as_percent_of_their_mean_size": null}}}, {"quantity": "the mean surface stress, in N/m", "methods_and_checks": ["Single points, in VASP unless another code is named, on r²SCAN+rVV10 structures that the learned potential PET-MAD searched, at 0 K with static nuclei. One-shot HSE06 is HSE06's energy and levels on r²SCAN+rVV10's orbitals, without self-consistency. It hasn't been checked against measurements. A search with twice the effort, from another seed, found a lower form, by over 0.02 J/m², in 3 of 34 films with an ending or moved ions that keep their phase. The largest gain was 0.09 J/m², or 8% of their mean surface energy. The records give the forms so found, but a film with no such start may have missed as much."], "members": [{"member": "HfO2", "r²SCAN+rVV10": -0.5}, {"member": "ZrO2", "r²SCAN+rVV10": -0.47}, {"member": "Hf0.5Zr0.5O2", "r²SCAN+rVV10": -0.46}]}]}